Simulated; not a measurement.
{"formula": "ZnVP2O7", "space_group": "P-1", "property": "altermagnetism and spin splitting", "method": {"name": "r²SCAN+U (U = 1 eV on V)", "program": "dft", "known_error": "Its classing of a given order agreed with a second analysis for all 137 antiferromagnets in our tests, so it is as sure as the calculated order and structure."}, "notes": ["These values belong to the calculated collinear order, which may well not be the real one, and another order would have others.", "The remaining notes are on the crystal's structure and ground state.", "In our tests on oxides, the gap in r²SCAN with a U missed measured ones by 0.5 eV on average, and was about as often too wide as too narrow.", "r²SCAN+U can choose the wrong magnetic order, or give one to a crystal that really has none."], "caution": "The crystal's structure or ground state is in some doubt; see the notes after the results.", "values": {"is_altermagnet": false, "largest_spin_moment_within_a_sphere_μB": 2.27}, "structure": {"cell": {"a": 5.581, "b": 6.454, "c": 7.316, "alpha": 81.7, "beta": 87.41, "gamma": 71.12}, "sites": [["Zn", "2i", 0.2471, 0.152, 0.207], ["V", "2i", 0.3372, 0.6629, 0.6507], ["P", "2i", 0.1823, 0.684, 0.0935], ["P", "2i", 0.2327, 0.1977, 0.6208], ["O", "2i", 0.0543, 0.2078, 0.4655], ["O", "2i", 0.0813, 0.2798, 0.7982], ["O", "2i", 0.1014, 0.6936, 0.8941], ["O", "2i", 0.2894, 0.8625, 0.1209], ["O", "2i", 0.3456, 0.449, 0.1685], ["O", "2i", 0.3895, 0.3507, 0.5706], ["O", "2i", 0.3998, 0.9604, 0.6831]], "relaxed_in": "r²SCAN+U (U = 1 eV on V)", "starting_structure": "a calculated one from the Alexandria database"}, "ground_state": {"method": "r²SCAN+U", "program": "dft", "energy_above_hull_meV_per_atom": 20, "magnetic_order": "antiferromagnetic"}, "notes_on_the_results": {"notes": ["In the calculated order, spins are opposed in all of the V–V pairs at 3.33 Å. The real crystal's pattern can be another.", "It isn't an altermagnet, since an inversion takes one spin's atoms to the other's, which makes the two spins' bands the same at every k-point. None of the orders that were searched is one.", "The remaining notes are on the crystal's structure and ground state.", "Another structure of this formula, one from the Materials Project in space group P2_1/c, lies 6 meV per atom below the crystal."]}}